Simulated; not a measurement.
{"formula": "Ba2HoInSe5", "space_group": "Cmc2_1", "property": "Bader charges", "method": {"name": "r²SCAN+rVV10, with Bader's analysis of the density", "program": "our DFT code", "known_error": "In our tests on ten compounds of lanthanides with 4f in the core, our DFT code's charge on the lanthanide was 0.03 to 0.08 e higher than VASP's, and no other element's differed by more."}, "notes": ["Sites are numbered by element in the order of the structure's list, and are given only where an element's atoms differ by 0.05 e or more.", "A Bader charge is not an oxidation state: in a salt it's usually smaller, and in an alloy it also counts how the atoms share the space.", "Our own script averages the atoms' charges, and gives any maximum of the density on a bond between two like atoms of a non-metal or metalloid to those atoms.", "The remaining notes are on the crystal's structure and ground state.", "Ho is calculated as trivalent, with its 4f electrons held in the core, so their moment and levels are left out. Its PAW file is pslibrary's, regenerated with an added f projector that was set by agreement with VASP.", "The gap in r²SCAN+rVV10 is typically 20 to 30% too narrow, by our tests."], "values": {"mean_charges_e": {"Ba": 1.46, "Ho": 1.88, "In": 1.1, "Se": -1.18}, "charges_of_unlike_sites_e": {"Se1": -0.93, "Se2": -1.32, "Se3": -1.24, "Se4": -1.34, "Se5": -1.08}, "mean_basin_volumes_Å3": {"Ba": 26.9, "Ho": 16.3, "In": 19.9, "Se": 35.2}}, "structure": {"cell": {"a": 4.256, "b": 18.779, "c": 13.309}, "sites": [["Ba", "4a", 0, 0.1175, 0], ["Ba", "4a", 0, 0.1329, 0.3686], ["Ho", "4a", 0, 0.2109, 0.6643], ["In", "4a", 0, 0.448, 0.2446], ["Se", "4a", 0, 0.0506, 0.6308], ["Se", "4a", 0, 0.2911, 0.0255], ["Se", "4a", 0, 0.3125, 0.3121], ["Se", "4a", 0, 0.356, 0.6815], ["Se", "4a", 0, 0.495, 0.9161]], "relaxed_in": "r²SCAN+rVV10", "starting_structure": "a calculated one from the Open Quantum Materials Database"}, "ground_state": {"method": "r²SCAN+rVV10", "program": "our DFT code", "energy_above_hull_meV_per_atom": 0, "magnetic_order_without_4f_moments": "none"}, "run_times": {"this_property": ["Our DFT code, r²SCAN+rVV10 single point with Bader charges (18 atoms, 80 k-points): 41 s on 16 vCPUs (AMD EPYC)."]}}